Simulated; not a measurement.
{"formula": "Sr3SnO", "space_group": "Pm-3m", "property": "point defect", "of": {"defect": "Cl on O's site"}, "method": {"name": "HSE06 supercell at one k-point, with the atoms held where r²SCAN+rVV10 left them after a search in PBEsol, and corrected for its size", "program": "VASP 6.6.1, with our DFT code for the band gap and the permittivities, and pydefect 0.10.1 for the correction", "known_error": "Twenty donors' levels were 0.13 eV from measured ones on average, but the eight deeper than 0.1 eV were 0.3 off and the worst 1.2; those tests had no host whose gap r²SCAN closes."}, "notes": ["A shallow level's depth isn't the hybrid's own, since the model takes its mass and permittivity from the study in r²SCAN.", "The values leave out spin–orbit coupling."], "caution": "Some of these results are doubtful; see the notes after them.", "structure": {"cell": {"a": 5.121}, "sites": [["Sr", "3c", 0, 0.5, 0.5], ["Sn", "1a", 0, 0, 0], ["O", "1b", 0.5, 0.5, 0.5]], "relaxed_in": "r²SCAN+rVV10", "starting_structure": "a calculated one from the Materials Project"}, "values": {"host_band_gap_eV": 0.16, "stable_charges": [1, 0], "transition_levels": [{"charges": "+1/0", "above_valence_band_eV": 0.16, "below_conduction_band_eV": 0.0, "kind": "shallow donor"}]}, "ground_state": {"method": "r²SCAN+rVV10", "program": "our DFT code", "energy_above_hull_meV_per_atom": 0, "magnetic_order": "none"}, "notes_on_the_results": {"notes": ["Charges from +1 to −1 were calculated, in a supercell of 50 atoms whose images lie 11.5 Å apart. There, at one mean-value k-point, away from Γ, VASP relaxed seven defect structures with PBEsol, and then, with r²SCAN+rVV10, the best at each charge that the defect held. A relaxation stops, often at its first step in the second functional, once it is predicted to gain under 4 meV more in the first or 8 meV in the second, and that gain is counted. One that runs out of steps may have up to 50 meV left. The size correction (after Kumagai and Oba) uses a static permittivity of 47, from our DFT code's perturbation theory with r²SCAN. That functional gives this crystal next to no gap, so the permittivity is a rough one, from a coarse k-mesh that avoids the points of high symmetry.", "VASP then ran HSE06 on two of the defect's structures and on the perfect cell, with the atoms held. Those are the states that were stable in r²SCAN or might become so, and the hybrid hasn't tested any other charge. The valence-band top is the perfect cell's highest level, moved by r²SCAN's step from its k-point to the true top, and the gap of 0.2 eV is HSE06's by our DFT code.", "As the Fermi level rises through the gap, the defect's charge goes from +1 to 0. (+1/0) is shallow: no deeper state of its electron was found, and a hydrogen-like model with a calculated band mass of 0.13 free-electron masses binds it by under 0.01 eV. No negative state was found to be stable in the gap.", "Counting from the valence-band top, the study from r²SCAN+rVV10's energies, in the same gap, has (+1/0) shallow, under 0.01 eV from the conduction-band bottom by a hydrogen-like model.", "At a charge of +1, it has 6 Sr at 2.78 Å, where O had 6 Sr at 2.56 Å.", "In HSE06 some of the charge is in a band at a charge of 0, so that state is left out.", "At a charge of −1 the extra electrons spread widely from each of the search's usual starting structures that settled in PBEsol, whose conduction band lies too low. So three distorted starting structures were relaxed again at a k-point where that band lies 0.44 eV higher. None gave a settled structure with those electrons localised in the gap. A DX centre isn't ruled out.", "These further numbers aren't settled. A state at a charge of 0 isn't counted, since some of the charge is in a band. If it is counted, then by HSE06's own states, at +1 and 0, (+1/0) lies 0.48 eV inside the conduction band. The energy of so spread an electron depends on the cell. At its one k-point, the perfect crystal's lowest empty level lies 0.64 eV above the conduction-band bottom, and the electron gains up to 0.10 eV by exchange with itself.", "With so narrow a gap in r²SCAN the bands are far from parabolic, so the band mass is rough, and so is a shallow level's depth. Only the nearest neighbours are listed, so longer bonds may be left out.", "In r²SCAN+rVV10 the crystal's bands meet or nearly do, so its step to the valence-band top is rough.", "The remaining notes are on the crystal's structure and ground state.", "The ground state's bands, in r²SCAN+rVV10, touch or overlap only slightly, and that functional can close a real gap."]}, "run_times": {"this_property": ["Our DFT code, r²SCAN single point, 2 runs (5 atoms): 6 s (5×5×5 k-mesh) and 9 s (686 k-points) on 4 vCPUs (AMD EPYC).", "Our DFT code, r²SCAN single point with band energies, 4 runs (5 atoms): from 5 s (128 k-points, bands at 4 k-points) to 22 s (500 k-points, bands at 204 k-points) on 4 vCPUs (AMD EPYC), summing to 47 s.", "Our DFT code, HSE06 single point (5 atoms, 108 k-points): 8 s on 16 vCPUs (AMD EPYC).", "Our DFT code, HSE06 single point with band energies, 3 runs (5 atoms, 108 k-points, bands at 2 k-points): 16 to 23 s each on 16 vCPUs (AMD EPYC), summing to 59 s.", "Our DFT code, r²SCAN DFPT permittivity and Born charges with their ground state (5 atoms, 54 k-points): 31 s on 4 vCPUs (AMD EPYC).", "Our DFT code, r²SCAN DFPT Γ-point phonons with their ground state (5 atoms, 54 k-points): 1.8 min on 4 vCPUs (AMD EPYC).", "pydefect, finite-size charge corrections, 7 runs: 2 s each on 4 vCPUs (Intel Xeon), summing to 14 s.", "Its runs, timed or not, include those on the perfect crystal, and the semilocal search for the defect's structures."]}}